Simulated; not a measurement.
{"formula": "Ho6RhBi2", "space_group": "P-62m", "property": "a calculation that gave no result", "of": {"calculation": "the vibrations' shifts with pressure"}, "method": {"name": "the vibrations' shifts with pressure, for the crystal as relaxed in r²SCAN+rVV10", "program": "our DFT code"}, "notes": ["The remaining notes are on the crystal's structure and ground state.", "Ho is calculated as trivalent, with its 4f electrons held in the core, so their moment and levels are left out. Its PAW file is pslibrary's, regenerated with an added f projector that was set by agreement with VASP.", "The ground state's values with spin–orbit coupling are our DFT code's without it, plus the changes that VASP finds in r²SCAN, since our DFT code can't add it with our PAW files that hold 4f electrons in the core.", "r²SCAN+rVV10 can give a metal moments that are too large, or that the real one lacks, and can choose the wrong order."], "structure": {"cell": {"a": 8.279, "c": 4.094}, "sites": [["Ho", "3f", 0.3956, 0, 0], ["Ho", "3g", 0.7622, 0, 0.5], ["Rh", "1a", 0, 0, 0], ["Bi", "2d", "1/3", "2/3", 0.5]], "relaxed_in": "r²SCAN+rVV10", "starting_structure": "a calculated one from the Materials Project"}, "ground_state": {"method": "r²SCAN+rVV10", "program": "our DFT code", "energy_above_hull_meV_per_atom": 10, "magnetic_order_without_4f_moments": "ferromagnetic"}, "notes_on_the_results": {"notes": ["The force constants of the relaxed, squeezed and stretched cells couldn't all be had. The electrons settled in another magnetic state.", "The remaining notes are on the crystal's structure and ground state.", "Its lanthanide's own metal may have a lower magnetic order or stacking than we have counted, which could raise the energy above the hull slightly."]}, "run_times": {"this_calculation": ["Our DFT code, r²SCAN+rVV10 relaxation in a fixed cell, 5 runs (9 atoms, 432 k-points, spin-polarised): from 41 s (1 step) to 64 s (3 steps) on 16 vCPUs (AMD EPYC), summing to 4.6 min.", "Our DFT code, r²SCAN+rVV10 finite-difference Γ-point phonons with their ground state (9 atoms, 432 k-points, spin-polarised): 16 min on 16 vCPUs (Intel Xeon).", "Together these used 5.5 vCPU-hours."]}}